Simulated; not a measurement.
{"material": "I4₁md TaAs(001) on R-3c Ni₃C(10-14)", "family": "joints between two conductors", "design": {"substrate": "Ni3C", "film": "TaAs", "fit": 1}, "method": "One abrupt interface between two stoichiometric slabs in vacuum, at 0 K, with the film strained to the substrate. Indices are on the axes of each space group's standard setting. Each crystal was relaxed beforehand in r²SCAN+rVV10 in VASP. The learned potential PET-MAD ranked its faces and endings, and with D3 chose the arrangement, and but for magnetic metals and some other magnets set the film's thinning and inner displacements and each slab's far face, which DFT holds as they are. On earlier builds of our DFT code (PAW, 480 eV, dipole correction), r²SCAN+rVV10 first relaxed up to 6 Å on each side of the interface, and the same atoms of each slab alone, for up to three pairs of endings. The reported pair is the one that then had the highest work of separation less the cost of its two cuts, which is the potential's less what the bare slabs gain in DFT. The (001) of TaAs is cut with its metal outermost. Wherever its bare slab's outer plane isn't yet wholly of As, the method starts that slab again with its outer bilayer slid and turned over, so that each Ta lies over an atom of As in the next bilayer, and each As over one of Ta. The film is then joined to the substrate again. PET-MAD, with D3, tries 48 placings of the two relaxed slabs as rigid bodies, and r²SCAN+rVV10 relaxes the best. That cell ends 0.78 J/m² above the first, so the first is reported. In the reported joined cell, TaAs's outer plane is still wholly of Ta. The other bare slab is the search's own, and may not be its lowest.", "check_against_measurements": {"summary": "The works were compared with published values for 30 pairs. The 6 pairs of solid elements, whose values rest on estimated surface energies, were 0.27 J/m² off (root mean square), but the 24 of a metal on a carbide, nitride or boride, mostly measured as liquid drops and then raised by 28% (the median by which the solid metals' calculated surface energies exceed their liquids' measured surface tensions), were 1.3 J/m² too high on average, and their differences hardly beat predicting none (1.15 against 1.26 J/m²). The work functions of 41 faces, nearly all of elements, were 0.31 eV off, and 0.11 eV too low on average. Works between other compounds, and the distance, are unchecked. About a fifth of the library was added after this comparison: most of its magnets, ordered alloys and semimetals, every crystal of over 24 atoms, and those with Pr, Nd or a noble gas.", "properties": {"work of separation": {"bar": "missed, with an error in a change of 1.18 J/m², against a bar of 0.45 and 1.44 for predicting no change", "least_change_taken_as_resolved": "1.45 J/m²"}, "contact potential": {"bar": "missed, with an error in a change of 0.41 eV, against a bar of 0.30 and 0.82 for predicting no change", "least_change_taken_as_resolved": "0.45 eV"}}}, "warnings": ["Nothing tests how far the two crystals would react in time, or whether this interface could be grown. Other faces, endings or oxygen contents can give very different values."], "caution": "Some of these results are doubtful; see the notes after them.", "substrate": {"formula": "Ni3C", "space_group": "R-3c", "lattice_lengths_A": [4.548, 4.548, 12.779], "face": "(10-14)", "cells_in_the_ending": 1, "outer_planes_before_relaxing": "Ni₂, Ni₂C₂ at 0.8 Å, Ni₂ at 1.6 Å, Ni₂ at 2.5 Å", "on_the_relaxed_bare_face": "each element's outermost atom lies at a depth of 0.0 Å for Ni and 0.5 Å for C", "bare_work_function_eV": 4.79}, "film": {"formula": "TaAs", "space_group": "I4_1md", "lattice_lengths_A": [3.437, 3.437, 11.67], "face": "(001)", "cells_in_the_ending": 1, "outer_planes_before_relaxing": "Ta, As at 1.0 Å, Ta at 2.9 Å", "on_the_relaxed_bare_face": "each element's outermost atom lies at a depth of 0.0 Å for As and 1.1 Å for Ta", "note": "The lattice lengths are the unstrained crystal's, and the bare levels the strained film's.", "bare_work_function_eV": 4.31}, "fit": "8 cells of TaAs(001) on 3 of Ni₃C(10-14), with [010] along [20-2-1], in 92.3 Å² and 184 atoms; the film is strained by −0.8% and −1.6% in the plane and +1.3% along its normal", "values": {"work_of_separation_J_per_m2": 2.93, "shortest_distance_across_A": 2.17, "contact_potential_eV": -0.48}, "standard_errors": {}, "definitions": {"work_of_separation_J_per_m2": "The energy to part the interface into two relaxed slabs, with the film still strained.", "shortest_distance_across_A": "The shortest distance between an atom of the substrate and one of the film.", "contact_potential_eV": "The film's work function less the substrate's, on the bare faces that join."}, "search": ["the learned potential PET-MAD, with D3's dispersion, relaxed 30 placings of 3 pairs of endings, and has a work of separation of 4.56 J/m² for this one, against its own bare slabs", "Ni₃C ends, before relaxing and in one cell of its face, in Ni₂, Ni₂C₂ at 0.8 Å, Ni₂ at 1.6 Å, Ni₂ at 2.5 Å", "TaAs ends, before relaxing and in one cell of its face, in Ta, As at 1.0 Å, Ta at 2.9 Å"], "other_endings": ["ranked 0.15 J/m² behind, before the first pair was started again, was the pair with Ni₃C ending in Ni₂, Ni₂ at 0.9 Å, Ni₂C₂ at 1.7 Å, Ni₂ at 2.5 Å", "ranked 0.28 J/m² behind, before the first pair was started again, was the pair with Ni₃C ending in Ni₂C₂, Ni₂ at 0.8 Å, Ni₂ at 1.7 Å, Ni₂C₂ at 2.5 Å", "only the first pair of endings was started again, so the others' values aren't given"], "bonding": "shortest distance across 2.17 Å (Ta–C, the film's atom first); contacts within 1.17 times their covalent radii and 0.7 Å of both atoms' shortest: Ta–C 8.7 per nm² at 2.17–2.42 Å, Ta–Ni 23.8 per nm² at 2.39–2.89 Å, As–Ni 4.3 per nm² at 2.42–2.52 Å", "structure": {"cell_A": [[0.0, 6.762, 0.0], [-13.644, 0.0, 0.0], [0.0, 0.0, 35.84]], "symbols": "Ni Ni Ni Ni C C Ni Ni Ni Ni Ni Ni C C Ni Ni Ni Ni Ni Ni C C Ni Ni Ni Ni Ni Ni C C Ni Ni Ni Ni Ni Ni C C Ni Ni Ni Ni Ni Ni C C Ni Ni Ni Ni Ni Ni C C Ni Ni Ni Ni Ni Ni C C Ni Ni Ni Ni Ni Ni C C Ni Ni Ni Ni Ni Ni C C Ni Ni Ni Ni Ni Ni C C Ni Ni Ni Ni Ni Ni C C Ni Ni Ni Ni Ni Ni C C Ni Ni Ni Ni Ni Ni C C Ni Ni Ni Ni Ni Ni C C Ni Ni As Ta As Ta As Ta As Ta As Ta As Ta As Ta As Ta As Ta As Ta As Ta As Ta As Ta As Ta As Ta As Ta As Ta As Ta As Ta As Ta As Ta As Ta As Ta As Ta As Ta As Ta As Ta As Ta As Ta As Ta As Ta As Ta", "substrate_atoms": 120, "positions_from_the_learned_potential_A": [[-7.51, 2.01, 6.71], [-6.13, 5.39, 6.71], [-8.35, 6.41, 7.32], [-5.29, 3.03, 7.32], [-4.55, 4.72, 7.19], [-4.54, 1.34, 7.19], [-6.04, 0.65, 8.04], [-7.6, 4.03, 8.04], [-5.25, 5.04, 8.96], [-8.39, 1.66, 8.96], [-6.05, 2.68, 9.74], [-7.59, 6.06, 9.74], [-6.83, 0.99, 9.72], [-6.82, 4.37, 9.72], [-8.34, 3.67, 10.54], [-5.3, 0.28, 10.54], [-7.56, 1.34, 11.4], [-6.08, 4.72, 11.4], [-8.3, 5.72, 12.21], [-5.34, 2.33, 12.21], [-4.55, 4.03, 12.21], [-4.55, 0.64, 12.21], [-6.07, 6.69, 12.99], [-7.58, 3.31, 12.99], [-5.29, 4.38, 13.87], [-8.36, 1.0, 13.88], [-6.05, 1.97, 14.63], [-7.6, 5.35, 14.63], [-6.8, 0.27, 14.65], [-6.84, 3.65, 14.65], [-8.35, 2.98, 15.51], [-5.29, 6.36, 15.51], [-7.57, 0.63, 16.3], [-6.06, 4.0, 16.3], [-8.31, 5.04, 16.99], [-5.32, 1.66, 16.99], [-8.98, 3.33, 17.31], [-9.07, 6.73, 17.17], [-6.26, 5.86, 17.83], [-7.37, 2.48, 17.83], [-2.96, 2.01, 6.71], [-1.58, 5.39, 6.71], [-3.8, 6.41, 7.32], [-0.74, 3.03, 7.32], [-0.0, 4.72, 7.19], [-13.64, 1.34, 7.19], [-1.5, 0.65, 8.04], [-3.05, 4.03, 8.04], [-0.7, 5.04, 8.96], [-3.84, 1.66, 8.96], [-1.5, 2.68, 9.74], [-3.05, 6.06, 9.74], [-2.28, 0.99, 9.72], [-2.27, 4.37, 9.72], [-3.8, 3.67, 10.54], [-0.75, 0.28, 10.54], [-3.01, 1.34, 11.4], [-1.53, 4.72, 11.4], [-3.76, 5.72, 12.21], [-0.79, 2.33, 12.21], [0.0, 4.03, 12.21], [0.0, 0.64, 12.21], [-1.54, 6.72, 12.99], [-3.02, 3.32, 13.01], [-0.77, 4.4, 13.86], [-3.8, 0.98, 13.89], [-1.5, 1.96, 14.66], [-3.04, 5.35, 14.73], [-2.26, 0.28, 14.7], [-2.27, 3.66, 14.67], [-3.8, 2.99, 15.48], [-0.66, 6.41, 15.35], [-3.1, 0.6, 16.35], [-1.48, 3.88, 16.35], [-3.78, 5.05, 17.19], [-0.79, 1.7, 17.18], [-4.56, 3.35, 17.17], [-4.65, 6.71, 17.3], [-1.55, 5.93, 17.43], [-3.11, 2.43, 17.92], [-12.06, 2.01, 6.71], [-10.68, 5.39, 6.71], [-12.9, 6.41, 7.32], [-9.84, 3.03, 7.32], [-9.1, 4.72, 7.19], [-9.09, 1.34, 7.19], [-10.59, 0.65, 8.04], [-12.14, 4.03, 8.04], [-9.8, 5.04, 8.96], [-12.94, 1.66, 8.96], [-10.6, 2.68, 9.74], [-12.14, 6.06, 9.74], [-11.37, 0.99, 9.72], [-11.37, 4.37, 9.72], [-12.89, 3.67, 10.54], [-9.85, 0.28, 10.54], [-12.11, 1.34, 11.4], [-10.63, 4.72, 11.4], [-12.85, 5.72, 12.21], [-9.89, 2.33, 12.21], [-9.1, 4.03, 12.21], [-9.1, 0.64, 12.21], [-10.62, 6.7, 13.01], [-12.1, 3.34, 13.0], [-9.84, 4.36, 13.89], [-12.87, 1.03, 13.86], [-10.61, 1.97, 14.75], [-12.14, 5.35, 14.66], [-11.37, 0.28, 14.68], [-11.38, 3.66, 14.7], [-12.98, 3.04, 15.36], [-9.84, 6.37, 15.48], [-12.17, 0.49, 16.36], [-10.53, 3.98, 16.36], [-12.85, 5.09, 17.2], [-9.85, 1.67, 17.2], [-0.03, 3.45, 17.64], [-13.61, 0.09, 17.67], [-10.52, 5.81, 17.92], [-12.08, 2.54, 17.43], [-10.21, 0.53, 29.13], [-8.51, 2.22, 28.16], [-11.92, 0.53, 26.14], [-10.21, 2.22, 25.14], [-11.91, 2.23, 23.21], [-10.22, 3.91, 22.2], [-10.22, 2.18, 20.22], [-8.63, 4.01, 19.37], [-6.8, 0.53, 29.13], [-5.09, 2.22, 28.16], [-8.51, 0.53, 26.14], [-6.8, 2.22, 25.14], [-8.5, 2.22, 23.18], [-6.81, 3.91, 22.18], [-6.89, 2.21, 20.23], [-5.14, 3.78, 19.18], [-3.39, 0.53, 29.13], [-1.68, 2.22, 28.16], [-5.1, 0.53, 26.14], [-3.39, 2.22, 25.14], [-5.1, 2.22, 23.17], [-3.39, 3.93, 22.22], [-3.29, 2.3, 20.29], [-1.52, 3.96, 19.1], [-13.62, 0.53, 29.13], [-11.92, 2.22, 28.16], [-1.69, 0.53, 26.14], [-13.62, 2.22, 25.14], [-1.7, 2.23, 23.22], [-13.62, 3.92, 22.29], [-0.02, 2.24, 20.39], [-11.99, 3.9, 19.4], [-10.21, 3.91, 29.13], [-8.51, 5.6, 28.16], [-11.92, 3.91, 26.14], [-10.21, 5.61, 25.14], [-11.9, 5.61, 23.22], [-10.22, 0.55, 22.22], [-10.33, 5.68, 20.3], [-8.49, 0.4, 19.18], [-6.8, 3.91, 29.13], [-5.09, 5.6, 28.16], [-8.51, 3.91, 26.14], [-6.8, 5.61, 25.14], [-8.51, 5.6, 23.17], [-6.79, 0.53, 22.18], [-6.73, 5.59, 20.23], [-5.0, 0.62, 19.37], [-3.39, 3.91, 29.13], [-1.68, 5.6, 28.16], [-5.1, 3.91, 26.14], [-3.39, 5.61, 25.14], [-5.1, 5.6, 23.18], [-3.38, 0.53, 22.2], [-3.4, 5.56, 20.22], [-1.62, 0.52, 19.4], [-13.62, 3.91, 29.13], [-11.92, 5.6, 28.16], [-1.69, 3.91, 26.14], [-13.62, 5.61, 25.14], [-1.7, 5.61, 23.21], [-13.64, 0.54, 22.29], [-13.6, 5.62, 20.39], [-12.1, 0.58, 19.12]], "relaxed_positions_A": [[-7.51, 2.01, 6.71], [-6.13, 5.39, 6.71], [-8.35, 6.41, 7.32], [-5.29, 3.03, 7.32], [-4.55, 4.72, 7.19], [-4.54, 1.34, 7.19], [-6.04, 0.65, 8.04], [-7.6, 4.03, 8.04], [-5.25, 5.04, 8.96], [-8.39, 1.66, 8.96], [-6.05, 2.68, 9.74], [-7.59, 6.06, 9.74], [-6.83, 0.99, 9.72], [-6.82, 4.37, 9.72], [-8.34, 3.67, 10.54], [-5.3, 0.28, 10.54], [-7.56, 1.34, 11.4], [-6.08, 4.72, 11.4], [-8.3, 5.72, 12.21], [-5.34, 2.33, 12.21], [-4.55, 4.03, 12.21], [-4.55, 0.64, 12.21], [-6.07, 6.69, 12.99], [-7.57, 3.31, 12.99], [-5.28, 4.38, 13.88], [-8.36, 1.0, 13.88], [-6.04, 1.97, 14.64], [-7.6, 5.35, 14.64], [-6.82, 0.28, 14.65], [-6.82, 3.66, 14.65], [-8.36, 2.98, 15.48], [-5.28, 6.36, 15.48], [-7.58, 0.63, 16.31], [-6.06, 4.01, 16.31], [-8.31, 5.06, 17.0], [-5.32, 1.68, 17.0], [-8.97, 3.35, 17.24], [-9.1, 6.75, 17.15], [-6.27, 5.89, 17.81], [-7.37, 2.51, 17.81], [-2.96, 2.01, 6.71], [-1.58, 5.39, 6.71], [-3.8, 6.41, 7.32], [-0.74, 3.03, 7.32], [-0.0, 4.72, 7.19], [-13.64, 1.34, 7.19], [-1.5, 0.65, 8.04], [-3.05, 4.03, 8.04], [-0.7, 5.04, 8.96], [-3.84, 1.66, 8.96], [-1.5, 2.68, 9.74], [-3.05, 6.06, 9.74], [-2.28, 0.99, 9.72], [-2.27, 4.37, 9.72], [-3.8, 3.67, 10.54], [-0.75, 0.28, 10.54], [-3.01, 1.34, 11.4], [-1.53, 4.72, 11.4], [-3.76, 5.72, 12.21], [-0.79, 2.33, 12.21], [0.0, 4.03, 12.21], [0.0, 0.64, 12.21], [-1.55, 6.73, 12.99], [-3.02, 3.33, 13.01], [-0.79, 4.43, 13.86], [-3.8, 0.97, 13.89], [-1.5, 1.97, 14.63], [-3.04, 5.36, 14.77], [-2.26, 0.28, 14.71], [-2.27, 3.67, 14.68], [-3.82, 3.01, 15.46], [-0.63, 6.46, 15.33], [-3.09, 0.61, 16.38], [-1.54, 3.83, 16.4], [-3.78, 5.08, 17.35], [-0.79, 1.67, 17.16], [-4.54, 3.37, 17.15], [-4.67, 6.73, 17.23], [-1.48, 5.91, 17.38], [-3.1, 2.49, 17.92], [-12.06, 2.01, 6.71], [-10.68, 5.39, 6.71], [-12.9, 6.41, 7.32], [-9.84, 3.03, 7.32], [-9.1, 4.72, 7.19], [-9.09, 1.34, 7.19], [-10.59, 0.65, 8.04], [-12.14, 4.03, 8.04], [-9.8, 5.04, 8.96], [-12.94, 1.66, 8.96], [-10.6, 2.68, 9.74], [-12.14, 6.06, 9.74], [-11.37, 0.99, 9.72], [-11.37, 4.37, 9.72], [-12.89, 3.67, 10.54], [-9.85, 0.28, 10.54], [-12.11, 1.34, 11.4], [-10.63, 4.72, 11.4], [-12.85, 5.72, 12.21], [-9.89, 2.33, 12.21], [-9.1, 4.03, 12.21], [-9.1, 0.64, 12.21], [-10.62, 6.71, 13.01], [-12.09, 3.35, 12.99], [-9.84, 4.35, 13.89], [-12.85, 1.05, 13.86], [-10.61, 1.98, 14.77], [-12.14, 5.35, 14.63], [-11.37, 0.28, 14.68], [-11.38, 3.66, 14.71], [-13.01, 3.08, 15.33], [-9.82, 6.39, 15.46], [-12.1, 0.45, 16.4], [-10.55, 3.99, 16.38], [-12.85, 5.05, 17.16], [-9.86, 1.7, 17.35], [-0.08, 3.46, 17.69], [-13.56, 0.08, 17.69], [-10.54, 5.87, 17.92], [-12.15, 2.53, 17.38], [-10.23, 0.5, 29.23], [-8.52, 2.19, 28.26], [-11.93, 0.51, 26.24], [-10.23, 2.2, 25.24], [-11.91, 2.2, 23.3], [-10.24, 3.88, 22.26], [-10.24, 2.16, 20.26], [-8.64, 3.95, 19.36], [-6.82, 0.5, 29.23], [-5.11, 2.19, 28.26], [-8.52, 0.51, 26.24], [-6.82, 2.2, 25.24], [-8.51, 2.19, 23.26], [-6.82, 3.87, 22.24], [-6.88, 2.17, 20.26], [-5.16, 3.75, 19.22], [-3.4, 0.5, 29.23], [-1.7, 2.19, 28.26], [-5.11, 0.51, 26.24], [-3.4, 2.2, 25.24], [-5.11, 2.19, 23.25], [-3.4, 3.9, 22.27], [-3.31, 2.25, 20.32], [-1.54, 3.94, 19.22], [-13.64, 0.5, 29.23], [-11.93, 2.19, 28.26], [-1.7, 0.51, 26.24], [-13.64, 2.2, 25.24], [-1.72, 2.2, 23.3], [-13.63, 3.89, 22.37], [-0.02, 2.2, 20.45], [-12.02, 3.86, 19.36], [-10.23, 3.88, 29.23], [-8.52, 5.58, 28.26], [-11.93, 3.89, 26.24], [-10.23, 5.58, 25.24], [-11.91, 5.58, 23.3], [-10.23, 0.52, 22.27], [-10.32, 5.63, 20.32], [-8.48, 0.37, 19.21], [-6.82, 3.88, 29.23], [-5.11, 5.58, 28.26], [-8.52, 3.89, 26.24], [-6.82, 5.58, 25.24], [-8.52, 5.57, 23.25], [-6.81, 0.49, 22.24], [-6.75, 5.55, 20.26], [-5.0, 0.57, 19.36], [-3.4, 3.88, 29.23], [-1.7, 5.58, 28.26], [-5.11, 3.89, 26.24], [-3.4, 5.58, 25.24], [-5.12, 5.57, 23.26], [-3.39, 0.5, 22.26], [-3.39, 5.54, 20.26], [-1.62, 0.48, 19.36], [-13.64, 3.88, 29.23], [-11.93, 5.58, 28.26], [-1.7, 3.89, 26.24], [-13.64, 5.58, 25.24], [-1.72, 5.58, 23.3], [-13.65, 0.51, 22.37], [-13.61, 5.58, 20.45], [-12.1, 0.56, 19.22]], "largest_force_eV_per_A": 0.057}, "notes_on_the_results": {"warnings": ["TaAs has few states at its Fermi level, which its faces, strain or doping can therefore move, and it's calculated without spin–orbit coupling.", "Alone, the slab of TaAs has rearranged, moving an atom of Ta by 2.1 Å. Its bare levels are that slab's, and the work is measured against it.", "The new slab is one more start, and not a search of the face's reconstructions, and the second joined cell is one more placing. A lower joined cell would have a higher work, and could have another line-up and dipole. The comparison with measurements had each search's own bare slabs and joined cell, so it doesn't test a work that is found this way.", "The pairs of endings were ranked before this one was started again, and another could come first if it were too. The standard errors don't allow for that."]}, "run_times": ["structure search with the learned potential PET-MAD and D3 (184 atoms): 379 s on 16 vCPUs (AMD EPYC).", "r²SCAN+rVV10 relaxation of a slab in our DFT code, 7 runs (64 to 184 atoms): 150 to 3,626 s each on 16 vCPUs (AMD EPYC, Intel Xeon).", "r²SCAN+rVV10 single point of a slab in our DFT code, 6 runs (120 to 184 atoms): 299 to 1,249 s each on 60 vCPUs (AMD EPYC, Intel Xeon).", "r²SCAN+rVV10 single point of a slab in our DFT code (64 atoms): 209 s on 16 vCPUs (Intel Xeon).", "r²SCAN+rVV10 single point of a slab in our DFT code, 2 runs (184 atoms): 598 to 778 s each on 60 vCPUs (AMD EPYC).", "r²SCAN+rVV10 single point of a slab in our DFT code (120 atoms): 136 s on 32 vCPUs (AMD EPYC).", "r²SCAN+rVV10 single point of a slab in our DFT code, 2 runs (64 atoms): 123 to 158 s each on 16 vCPUs (AMD EPYC).", "r²SCAN+rVV10 relaxation of a slab in our DFT code (64 atoms): 400 s on 16 vCPUs (Intel Xeon).", "search of a film's placings with the learned potential PET-MAD and D3 (184 atoms): 128 s on 16 vCPUs (AMD EPYC).", "r²SCAN+rVV10 relaxation of a slab in our DFT code (184 atoms): 1,409 s on 32 vCPUs (Intel Xeon)."]}